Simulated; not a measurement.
{"material": "amorphous Si₄₇Ta₄₃Al₁₀ oxynitride with 35% N", "family": "silicate, aluminate and oxynitride glasses", "design": {"Al": 10, "Mg": 0, "Sr": 0, "La": 0, "Y": 0, "Sc": 0, "Ta": 43, "Ti": 0, "nitrogen": 35}, "nominal_atomic_percent": {"Si": 16.53, "Ta": 15.13, "Al": 3.52, "O": 42.13, "N": 22.69}, "method": "A learned potential (a NEP fitted to r²SCAN) cooled 16 melts of about 400 atoms from 3732 K at 7 K/ps in LAMMPS. Anions were kept from pairing in the melts, and any percentage of N in the name is of the anions. The densities and neighbours are the potential's, at 300 K, over the 16 that stayed amorphous. The mean coordination counts the anions around a cation, which lie within 2.4 Å of Al, 2.1 Å of Si and 2.6 Å of Ta, or 0.1 Å more for nitrogen. The neighbours are counted in the same way. The rest are means over small cells, which the potential quenched faster. r²SCAN in the DFT code relaxed the atoms without spin, in a cell whose volume the potential had set, and HSE06 was run on the result. A gap lies between a cell's highest filled and lowest empty levels at Γ, so tail and defect states count. The formation energy is from the elements' crystals and O₂ and N₂ molecules, with no correction. The quench is many orders of magnitude faster than any real melt's, and the glass has no hydrogen or pores, so a deposited film may be denser or lighter. This composition may crystallise, unmix or lose nitrogen when it is really melted.", "check_against_measurements": {"summary": "This method's density was compared with 56 measurements on bulk silicate, aluminate and oxynitride glasses, of which 23 were new after the potential's last refit. It was 4% low on average and 11% low at worst, in the only glass with Ta, and a change between two glasses was off by 3.7% (root mean square). Only one glass had Ti, and every one with nitrogen also had Mg, Sr, Sc, Y or La. The number density is the same quantity over the known mean mass, so it has the same errors. No deposited film was compared, and nor was any gap, formation energy or coordination number.", "properties": {"density": {"bar": "met", "least_change_taken_as_resolved": "8%"}, "number density": {"bar": "met", "least_change_taken_as_resolved": "8%"}}}, "density_g_per_cm3": {"mean": 5.085, "standard_error": 0.023}, "atoms_per_nm3": {"mean": 71.393, "standard_error": 0.318}, "mean_coordination": {"mean": 4.539, "standard_error": 0.012}, "formation_energy_ev_per_atom": {"mean": -2.188, "standard_error": 0.013}, "r2scan_gap_ev": {"mean": 2.509, "standard_error": 0.095}, "hse06_gap_ev": {"mean": 3.368, "standard_error": 0.099}, "each_glass_density_g_per_cm3": [5.095, 5.025, 5.015, 5.005, 5.346, 4.967, 5.113, 5.166, 5.139, 5.054, 5.005, 5.053, 5.068, 5.105, 5.048, 5.16], "neighbours": {"Al": {"O": {"number": 2.96, "distance_angstrom": 1.81}, "N": {"number": 1.267, "distance_angstrom": 1.901}}, "Si": {"O": {"number": 2.395, "distance_angstrom": 1.638}, "N": {"number": 1.611, "distance_angstrom": 1.725}}, "Ta": {"O": {"number": 2.875, "distance_angstrom": 2.008}, "N": {"number": 2.317, "distance_angstrom": 2.027}}}, "small_cells": {"asked": 6, "relaxed": 6, "with_hse06": 6, "whose_relaxation_ended_early": 0, "with_crystalline_order": 0}, "run_times": ["a learned potential's quench at 7 K/ps in LAMMPS, 4 melts to a run, 4 runs (398 to 401 atoms): 3,771 to 4,404 s each on 4 vCPUs (AMD EPYC).", "a learned potential's quench of 6 small cells in LAMMPS (82 atoms): 387 s on 4 vCPUs (AMD EPYC).", "r²SCAN relaxation, 6 runs (77 to 82 atoms): 45 to 210 s each on 16 vCPUs (AMD EPYC, Intel Xeon).", "r²SCAN single point, 6 runs (77 to 82 atoms): 7 to 14 s each on 16 vCPUs (AMD EPYC, Intel Xeon).", "HSE06 single point, 6 runs (77 to 82 atoms): 16 to 33 s each on 16 vCPUs (Intel Xeon)."]}